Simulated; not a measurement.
{"formula": "Ba3MnN3", "space_group": "P6_3/m", "property": "surface energy and work function", "of": {"face": "(0 0 0 1)", "termination": "Ba3MnN3, with Ba3MnN3 at 2.74 Å beneath it as cut"}, "method": {"name": "r²SCAN on a slab", "program": "dft", "known_error": "In our r²SCAN tests on four faces of Fe and Ni, work functions were 0.25 to 1.0 eV too low, and Fe's mean surface energy matched measurement; other magnets' are untested."}, "notes": ["The slab was started in the crystal's magnetic order, and no other was tried at the face.", "The surface stress is rough: in our test on one face of a metal, it went from 0.8 to 1.9 N/m with the mesh and the thickness.", "The moments are sizes, for each element's outermost atoms, however deep those lie. Each is within a sphere whose radius is about 0.4 of its atom's shortest bond, so a change in that bond at the face changes the value by that alone.", "The cut breaks 10.3 Ba–N (2.81 Å) bonds per nm², for the two new faces together.", "The slab is bare and stoichiometric. A learned potential (PET-OMat) chose its cut and starting positions, from which r²SCAN relaxed it. A reconstruction may have been missed, and no other thickness was tried.", "The remaining notes are on the crystal's structure and ground state.", "r²SCAN can give a metal moments that are too large, or that the real one lacks, and can choose the wrong order."], "caution": "The crystal's structure or ground state is in some doubt; see the notes after the results.", "values": {"surface_energy_J_per_m2": 0.49, "work_function_eV": 2.46, "tensile_surface_stress_averaged_over_directions_N_per_m": 0.6, "outer_atoms_move_out_from_slab_middle_A": {"Ba": 0.0, "Mn": -0.17, "N": -0.13}, "moment_within_spheres_of_topmost_atoms_μB": {"Mn": 0.22}, "their_moment_within_spheres_in_the_crystal_μB": {"Mn": 0.96}}, "structure": {"cell": {"a": 8.192, "c": 5.48}, "sites": [["Ba", "6h", 0.3626, 0.0834, 0.25], ["Mn", "2c", "1/3", "2/3", 0.25], ["N", "6h", 0.1331, 0.6829, 0.25]], "relaxed_in": "r²SCAN", "starting_structure": "a calculated one from the Materials Project", "slab": {"atoms": 28, "thickness_A": 11.0, "surface_cell": {"a": 8.19, "b": 8.19, "gamma": 120.0}}}, "ground_state": {"method": "r²SCAN", "program": "dft", "energy_above_hull_meV_per_atom": 0, "magnetic_order": "antiferromagnetic"}, "notes_on_the_results": {"notes": ["The remaining notes are on the crystal's structure and ground state.", "Without a U, r²SCAN may turn an insulating nitride with moments into a metal: in our tests HSE06 opened a gap of over 0.3 eV in 12 of 40 such metals."]}, "run_times": {"this_property": ["The learned potential PET-OMat, first guess at the structure, which DFT may not use (14 atoms): 11 s on 4 vCPUs (Intel Xeon).", "The learned potential PET-OMat, screening and relaxations of candidate slabs, 4 runs: from 81 s (at most 96 atoms, 1 face) to 7.3 min (at most 96 atoms, 12 faces) on 16 vCPUs (AMD EPYC), summing to 13 min.", "r²SCAN relaxation in a fixed cell, 3 runs (spin-polarised, cell with vacuum): from 55 s (28 atoms, 25 k-points, 5 steps) to 21 min (42 atoms, 20 k-points, 16 steps) on 16 vCPUs, summing to 25 min.", "r²SCAN single point, 6 runs (spin-polarised): from 19 s (14 atoms, 588 k-points) to 13 min (42 atoms, 42 k-points, cell with vacuum) on 16 vCPUs, summing to 19 min.", "Together these used 15 vCPU-hours.", "These runs were for 3 cuts of its faces together."]}}